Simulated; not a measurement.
{"formula": "Hf4CuAu", "space_group": "P4/mmm", "property": "Bader charges", "method": {"name": "r²SCAN, with Bader's analysis of the density", "program": "our DFT code", "known_error": "In our tests on over 100 crystals, our DFT code's and VASP's mean charges of an element differed by 0.01 e in the median, and by about 0.3 e at most, in perchlorates, where our DFT code's match a calculation with all the electrons."}, "notes": ["A Bader charge is not an oxidation state: in a salt it's usually smaller, and in an alloy it also counts how the atoms share the space.", "Our own script averages the atoms' charges, and gives any maximum of the density on a bond between two like atoms of a non-metal or metalloid to those atoms.", "Electrons between the atoms, as in an electride, count as an atom's unless the density has a maximum there.", "The values leave out spin–orbit coupling."], "caution": "Some of these results are doubtful; see the notes after them.", "values": {"mean_charges_e": {"Hf": null, "Cu": -1.24, "Au": -1.48}, "mean_basin_volumes_Å3": {"Hf": 17.6, "Cu": 19.1, "Au": 24.4}, "electrons_outside_the_atoms_per_formula_unit": null}, "structure": {"cell": {"a": 3.194, "c": 11.427}, "sites": [["Hf", "2g", 0, 0, 0.3322], ["Hf", "2h", 0.5, 0.5, 0.1505], ["Cu", "1a", 0, 0, 0], ["Au", "1d", 0.5, 0.5, 0.5]], "relaxed_in": "r²SCAN", "starting_structure": "a calculated one from the Alexandria database"}, "ground_state": {"method": "r²SCAN", "program": "our DFT code", "energy_above_hull_meV_per_atom": 2, "magnetic_order": "none"}, "notes_on_the_results": {"notes": ["The density has maxima away from the nuclei, whose 0.56 electrons per formula unit belong to no atom.", "Some are so faint that a small change of the density could remove them. Hf has +0.82 e with them and about +0.68 without, so its charge is not settled.", "The basins leave out 2% of the cell, where the density is under 0.001 electrons per bohr³ or belongs to no atom."]}, "run_times": {"this_property": ["Our DFT code, r²SCAN single point with Bader charges (6 atoms, 726 k-points): 43 s on 4 vCPUs (AMD EPYC)."]}}